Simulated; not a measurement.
{"step": "C2* → 2 C*", "face": "IrAl(110)", "about": "Part of a network of reactions for the thermal atomic layer deposition of IrAl on itself. The slab was cut from the crystal at rev-vdW-DF2's lattice (a = 3.006 Å), and is 6.5 Å thick, with its lowest 50% of atoms held and Al and Ir outermost. In rev-vdW-DF2 it had the lowest surface energy, by only 1 to 3%, of 8 endings of 5 low-index faces that aren't polar, each in its smallest cell, at chemical potentials midway between those of the film's equilibria with its two neighbouring solids. In rev-vdW-DF2's tests of this slab with Cl, CO and an adatom, a finer k-mesh than the energies' moved an energy of adsorption by up to 0.04 eV (2.2%), a wider cell (where the site was the same) by 0.02 eV (1.0%), and more held layers by 0.08 eV (4.1%), where the percentages are of those energies' mean size.", "method": "Plane-wave PAW DFT in our DFT code. rev-vdW-DF2 made the structures and vibrations, from starts that learned potentials proposed, and r²SCAN+rVV10, optB88-vdW and RPBE are single points on those structures. optB88-vdW is close kin to rev-vdW-DF2, so their agreement shows little, and RPBE has no dispersion, so it binds large fragments too weakly. A star marks what is adsorbed. Each fragment is alone in its cell on a clean face, where a film that grows is crowded and rough. Energies are electronic, with no zero-point energy unless they say so. The slab is Al32Ir32, with its lowest 32 atoms held, in a cell of 1.02 nm² by 20 Å, with a dipole correction. Its k-mesh is 2×2 shifted for structures and 3×3 for energies, which are extrapolated from a Gaussian smearing of 0.2 eV. Each energy had a search for lower electronic states. rev-vdW-DF2's also tested for a magnet, and the other methods have spin only where it found one. Wavenumbers are with the slab held still, so by the reduced mass the stretch of a bond to one of its atoms is too low, by up to about half where that atom is much the lighter. Reactants and products are each at their lowest found, and apart, from runs that aren't among those timed here. Atoms count as bonded within 1.22 times the sum of their covalent radii plus 0.1 Å, and hollows of different stacking aren't told apart.", "search": "The learned potential PET-MAD began 18 scans and 40 guesses with the bonds half made, and refined the lowest, which it also tried at 24 other places. Another learned potential climbed from 32 copies of the lowest tops. DFT tried 2 of the lowest paths, and a lower one may exist. Moves between sites and conformers are taken to be faster than the step. One calculator jumped between all these structures, which is the likely cause of any warning on its trajectory's energy.", "known_errors": ["Against 15 barriers of small molecules on Ru, Rh, Ir and NiAl, derived from measurements (three are those of functionals that match molecular beams, one of them RPBE), the mean absolute error was 0.41 eV (46% of the mean size) in rev-vdW-DF2, 0.50 (55%) in r²SCAN+rVV10, 0.35 (39%) in optB88-vdW and 0.16 (18%) in RPBE. On average rev-vdW-DF2 put the 7 from the gas 0.56 eV (77%) too low, the 5 splittings on the surface 0.29 eV (31%) too low and the 3 recombinations 0.28 eV (22%) too high. In rev-vdW-DF2, 29 differences between them of over 0.2 eV (0.87 on average) were 58% off, and 86% had the right sign. So rev-vdW-DF2 missed our pass mark (0.2 eV and 25%, with differences under 50% off and 85% right in sign). RPBE met it. Trends between faces are barely tested. No measured case had a halogen, a precursor or a large ligand, or was on Mo or a silicide.", "No measured case had B, Si, P, a bare cluster or a C–C scission, and the error in an energy of formation grows with each atom.", "A random 162 steps were searched again on PET-MAD alone, about three times as hard and from another seed. In rev-vdW-DF2 its top was over 0.1 eV lower (about 14% of a typical barrier) in 24, and that much higher in 11. Only 10 of the lower ones were converged saddles that lead to the products, and those were at most 0.5 eV lower.", "As a test of the program alone, VASP made r²SCAN+rVV10 single points on the same structures for 1099 steps of smaller fragments without spin. Its barriers differed from our DFT code's by a mean 0.004 eV (0.6% of their mean size), and by at most 0.03."], "outcome": "On the lowest proposed path DFT couldn't converge this step's saddle, so the barrier is only an estimate, which may be too high or too low. The top is no stationary point: DFT relaxed it with its reacting coordinates held where PET-MAD's path was highest, and with springs on any other bond within the adsorbate that was about to part. ", "reaction_energy_eV": {"rev-vdW-DF2": 1.36, "r²SCAN+rVV10": 1.42, "optB88-vdW": 1.36, "RPBE": 1.6, "range": "0.24 eV, 17% of their mean size (0.06 eV without RPBE)", "signs": "agree"}, "in_rev-vdW-DF2": {"apart": {"C2*": "C to 2 Al and 1 Ir (×2)", "C*": "C to 2 Al and 2 Ir"}, "at_the_top": {"bonds_to_the_slab_Å": {"C1–Ir(s)": [1.96, 2.06], "C1–Al(s)": [1.97], "C2–Al(s)": [2.01, 2.17], "C2–Ir(s)": [2.08, 2.15, 2.18]}, "bader_charge_e": -1.98, "bader_charges_e": {"C1": -0.85, "C2": -1.13}, "work_function_eV": {"clean": 5.22, "with_it": 4.88}, "d_band_centre_of_the_bonded_atoms_when_clean_eV": -1.82, "largest_move_of_a_slab_atom_Å": 1.3, "wavenumbers_cm-1": "191i 358 476 498 547 624", "structure_Å": "C1 0.00 0.00 0.77; C2 -1.68 -0.39 -0.13; Al(s) -1.33 1.44 0.99; Ir(s) 1.60 0.62 -0.19; Ir(s) -0.01 -1.80 -0.23; Ir(s) -1.75 -0.50 -2.27; Al(s) -2.81 -2.04 0.12; Ir(s) -3.47 0.66 -0.24"}}, "notes_on_the_results": {"doubts": ["The top moves an atom of the slab by 1.3 Å, so it doesn't simply lie on the face as that was cut."]}, "run_times": ["a search for a fragment's poses with the learned potential PET-MAD (66 atoms): 65 s on 16 vCPUs (Intel Xeon).", "a search for a step's saddles with the learned potential PET-MAD (66 atoms): 295 s on 16 vCPUs (Intel Xeon).", "rev-vdW-DF2 search for a saddle and its ends in our DFT code, with the learned potential PET-MAD choosing the steps (66 atoms): 1,852 s on 16 vCPUs (AMD EPYC).", "rev-vdW-DF2 relaxation of a slab in our DFT code (64 atoms): 18 s on 16 vCPUs (AMD EPYC).", "rev-vdW-DF2 single point on a slab in our DFT code, with a search for lower electronic states, 3 runs (64 to 66 atoms): 11 to 136 s each on 16 vCPUs (AMD EPYC).", "r²SCAN+rVV10 single point on a slab in our DFT code, with a search for lower electronic states, 2 runs (64 to 66 atoms): 68 to 138 s each on 16 vCPUs (AMD EPYC, Intel Xeon).", "optB88-vdW single point on a slab in our DFT code, with a search for lower electronic states, 2 runs (64 to 66 atoms): 19 to 46 s each on 16 vCPUs (AMD EPYC).", "RPBE single point on a slab in our DFT code, with a search for lower electronic states, 2 runs (64 to 66 atoms): 17 to 25 s each on 16 vCPUs (AMD EPYC).", "searches for saddles and their ends with a learned potential, and not DFT (66 atoms): 15 s on one shared H100.", "rev-vdW-DF2 force constants of an adsorbate by finite differences in our DFT code (66 atoms): 115 s on 16 vCPUs (AMD EPYC)."]}